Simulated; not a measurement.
{"formula": "SrLaMnTiO6", "space_group": "P1", "property": "magnetic ordering temperature, exchange couplings and magnons", "method": {"name": "r²SCAN+U (U = 1.7 eV on Mn and 1.4 eV on Ti) fit to collinear orders' energies, with a classical Monte Carlo", "program": "The DFT code and UppASD 6.0.2", "known_error": "On oxides and fluorides with a U it was mostly too low, and came within a quarter of the measured ordering temperature for 7 of 9 in our first test but only 1 of 11 in a second, where it gave 0.1 to 2 times the measured one, and it was far too high for a ferromagnetic iodide."}, "notes": ["The couplings are from the energies of collinear orders, with the relaxed crystal held. 26 runs were made, in cells of up to 40 atoms. The k-meshes have 16 to 32 points.", "The magnons are from linear spin-wave theory without anisotropy.", "The Curie–Weiss temperature is much rougher than an ordering temperature, and can have the wrong sign where couplings compete.", "A coupling's neighbours are the number of such pairs that an atom of its first site has, on average.", "With the same couplings, quantum spins S would have mean-field and Curie–Weiss temperatures (S + 1)/S times as large as these classical ones.", "With a U the couplings and magnons may still be too strong. Classical spins order too low, which can hide that in the temperature.", "An element's sites are numbered as they come in the structure.", "The remaining notes are on the crystal's structure and ground state.", "In our tests on oxides, the gap in r²SCAN with a U missed measured ones by 0.5 eV on average, and was about as often too wide as too narrow.", "r²SCAN+U can choose the wrong magnetic order, or give one to a crystal that really has none."], "caution": "The crystal's structure or ground state is in some doubt; see the notes after the results.", "structure": {"cell": {"a": 5.51, "b": 5.565, "c": 9.524, "alpha": 74.13, "beta": 74.12, "gamma": 60.84}, "sites": [["Sr", "1a", 0, 0, 0], ["Sr", "1a", 0.48, 0.5223, 0.5074], ["La", "1a", 0.2245, 0.2864, 0.2574], ["La", "1a", 0.7437, 0.7652, 0.7489], ["Mn", "1a", 0.1121, 0.1421, 0.6286], ["Mn", "1a", 0.6139, 0.6399, 0.1277], ["Ti", "1a", 0.3683, 0.3757, 0.8817], ["Ti", "1a", 0.8541, 0.9074, 0.3762], ["O", "1a", 0.0079, 0.5422, 0.4854], ["O", "1a", 0.0327, 0.4214, 0.0088], ["O", "1a", 0.2063, 0.7344, 0.7673], ["O", "1a", 0.1993, 0.8706, 0.2539], ["O", "1a", 0.3062, 0.2161, 0.7406], ["O", "1a", 0.4576, 0.5111, 0.0215], ["O", "1a", 0.4634, 0.987, 0.4959], ["O", "1a", 0.5641, 0.9666, 0.9779], ["O", "1a", 0.6622, 0.3074, 0.2726], ["O", "1a", 0.7587, 0.3141, 0.7579], ["O", "1a", 0.7765, 0.7592, 0.2369], ["O", "1a", 0.923, 0.0478, 0.5225]], "relaxed_in": "r²SCAN+U (U = 1.7 eV on Mn and 1.4 eV on Ti)", "starting_structure": "a calculated one from the Alexandria database"}, "values": {"neel_temperature_K": null, "mean_field_temperature_K": 49, "curie_weiss_temperature_K": 10, "model_keeps_the_order": true, "magnon_bandwidth_meV": 11, "fastest_magnon_speed_km_per_s": 4.0, "slowest_magnon_speed_km_per_s": 0.27, "mean_spins_with_what_they_induce_μB": {"Mn1": 4.0, "Mn2": 4.0}, "chief_couplings": [{"pair": "Mn1–Mn1", "distance_Å": 5.51, "neighbours": 2, "spins": "parallel", "J_meV": -0.77}, {"pair": "Mn1–Mn1", "distance_Å": 5.57, "neighbours": 2, "spins": "opposed", "J_meV": -0.56}, {"pair": "Mn1–Mn1", "distance_Å": 5.61, "neighbours": 2, "spins": "opposed", "J_meV": -0.32}, {"pair": "Mn2–Mn2", "distance_Å": 5.51, "neighbours": 2, "spins": "parallel", "J_meV": -0.52}, {"pair": "Mn2–Mn2", "distance_Å": 5.57, "neighbours": 2, "spins": "opposed", "J_meV": -0.77}, {"pair": "Mn2–Mn2", "distance_Å": 5.61, "neighbours": 2, "spins": "opposed", "J_meV": -0.68}, {"pair": "Mn1–Mn2", "distance_Å": 5.52, "neighbours": 2, "spins": "opposed", "J_meV": -0.9}, {"pair": "Mn1–Mn2", "distance_Å": 5.55, "neighbours": 1, "spins": "parallel", "J_meV": -0.31}, {"pair": "Mn1–Mn2", "distance_Å": 5.57, "neighbours": 1, "spins": "opposed", "J_meV": -0.48}, {"pair": "Mn1–Mn2", "distance_Å": 5.57, "neighbours": 1, "spins": "opposed", "J_meV": -0.34}, {"pair": "Mn1–Mn2", "distance_Å": 7.73, "neighbours": 1, "spins": "parallel", "J_meV": 4.15}, {"pair": "Mn1–Mn2", "distance_Å": 7.75, "neighbours": 1, "spins": "parallel", "J_meV": 5.08}]}, "ground_state": {"method": "r²SCAN+U", "program": "dft", "energy_above_hull_meV_per_atom": 22, "magnetic_order": "antiferromagnetic"}, "notes_on_the_results": {"notes": ["They are fitted to E = −Σ J e·e over pairs of unit vectors, so a positive J favours parallel spins. There are 14 couplings, out to 7.7 Å, which take in those of longer bonds. Of the couplings, 1 is too small to tell from none, and taken as none. The fit misses the energies by 0.09 meV per spin, where those energies span 11 meV per spin.", "All of one atom's couplings add up to: Mn1 +11.8, Mn2 +13.4 meV. In such a sum each counts as positive where it favours this order. In the model, parallel spins lie 4.9 meV per spin above this order, with the structure held.", "In the model this order is stable against every small turn, so no spiral, canting or other order lies lower.", "In a classical Monte Carlo (UppASD) it orders at 25 K, against 49 K in mean field. In one direction the order has next to no stiffness, so the Monte Carlo's figure depends much on the shape of the sample that was simulated, and isn't given as a value.", "The remaining notes are on the crystal's structure and ground state.", "Another structure of this formula, one from the Materials Project in space group P2/c, lies 12 meV per atom below the crystal."]}, "run_times": {"this_property": ["r²SCAN+U single point, 26 runs (spin-polarised): from 13 s (20 atoms, 32 k-points) to 49 s (40 atoms, 24 k-points) on 16 vCPUs, summing to 14 min.", "UppASD, classical Heisenberg Monte Carlo temperature scan with the model's ground state and spin waves (4 spins and 26 couplings per cell, supercells of some thousands of spins): 16 s on 16 vCPUs (Intel Xeon).", "Together these used 3.9 vCPU-hours."]}}